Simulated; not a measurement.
{"material": "amorphous Si₀.₅Ti₀.₅O₁.₇₁N₀.₁₉ on 4H-SiC", "family": "amorphous insulators on GaN and silicon carbide", "design": {"channel": "4H-SiC", "host": "Ti", "guest": "Si", "share": 0.5, "nitrogen": 0.1}, "what": "one periodic stack of amorphous Si₀.₅Ti₀.₅O₁.₇₁N₀.₁₉ and 4H-SiC(0001), with two interfaces", "formula": "Ti18C120H24N8O72Si138", "method": "Quenched from the melt with the learned potential PET-MAD, and partly relaxed in r²SCAN with the channel's inner planes held. The barriers use this stack's line-up, HSE06 edges for the channel, and dielectric-dependent PBE0 edges for the vibrating glass. The channel is two mirrored halves, whose backs are capped with hydrogen and face each other across a gap.", "check_against_measurements": {"summary": "Barriers for holes were compared with 18 photoemission values from three groups, mostly of simple oxides on GaN. A change of insulator within one group's values was 0.63 eV off, against 1.03 eV for predicting no change, but among the metal oxides alone it was hardly better than predicting no change. Barriers for electrons failed the same check (1.6 eV off, no better than no change), and oxynitrides, the interface's own dipole and the other properties are unchecked.", "properties": {"barrier for holes": {"bar": "missed, with an error in a change of 0.63 eV, where 0.5 was allowed and predicting no change gives 1.03", "least_change_taken_as_resolved": "0.65 eV"}}, "failed": {"barrier for electrons": "an error in a change of 1.63 eV, against a bar of 0.50 and 1.60 for predicting no change"}}, "known_limit": "Against 12 measured cases on GaN and SiC, ten of this method's conduction edges were within about 0.8 eV, as often high as low. MgO's was about 3 eV too low, and that of an oxide of Al and Ti 1.5 eV too high. So a change in the barrier for electrons between insulators was no better than predicting none.", "caveats": ["By our own rule, a cell is partly crystallised if its cations' strongest Bragg peak is over half a perfect crystal's. Glassy ones have 0.15 to 0.4 of it, and some lie between.", "The hybrid's gaps of these glasses can miss those of real films by about 2 eV either way. Silica's is 9.9 eV against a measured 8.9 (Afanas'ev and Stesmans, 2000), and MgO's barriers on GaN are 2.3 eV for holes and 0.1 for electrons, against a measured 1.2 and 2.8 (Supardan and colleagues, 2019)."], "against_photoemission": "This very pair wasn't compared. In the check's SiO₂ on 4H-SiC, the insulator's conduction edge over the channel's valence edge is 0.13 eV above one group's measured value, and the barrier for holes is 0.88 eV above one group's measured value. Nitrogen moves the valence edge, and this design may miss by another amount.", "quench_ps": 13.8, "partly_crystallised": false, "strongest_bragg_peak_of_the_cations": 0.234, "barriers_ev": {"electrons": 0.872, "holes": 1.572}, "r2scan_gap_at_one_k_point_ev": 0.254, "largest_force_left_ev_angstrom": 0.128, "structure_from_learned_potential": {"lattice_angstrom": [[9.228, 5.328, 0.0], [-9.228, 5.328, 0.0], [0.0, 0.0, 46.845]], "sites_fractional": [["Si", 0.9997, 0.5047, 0.5842], ["Si", 0.1698, 0.8378, 0.5849], ["Si", 0.0001, 0.0065, 0.584], ["Si", 0.1708, 0.3363, 0.5857], ["Si", 0.328, 0.6699, 0.5857], ["Si", 0.3389, 0.1744, 0.5848], ["Si", 0.5055, 0.5062, 0.5846], ["Si", 0.6667, 0.8354, 0.5837], ["Si", 0.503, 0.0016, 0.584], ["Si", 0.6705, 0.3394, 0.585], ["Si", 0.8353, 0.669, 0.5836], ["Si", 0.8316, 0.1718, 0.5849], ["C", 0.1663, 0.6703, 0.5709], ["C", 0.3361, 0.0049, 0.5722], ["C", 0.1695, 0.1706, 0.5715], ["C", 0.3356, 0.5052, 0.5729], ["C", 0.4981, 0.8321, 0.5713], ["C", 0.5037, 0.3395, 0.5714], ["C", 0.6698, 0.6711, 0.5708], ["C", 0.8319, 0.0042, 0.5715], ["C", 0.6668, 0.1705, 0.5713], ["C", 0.8352, 0.5039, 0.5703], ["C", 0.0025, 0.8385, 0.5722], ["C", 0.0028, 0.3365, 0.5727], ["Si", 0.1666, 0.6673, 0.531], ["Si", 0.3338, 0.0009, 0.5314], ["Si", 0.1672, 0.1675, 0.5312], ["Si", 0.3336, 0.501, 0.5317], ["Si", 0.4993, 0.8325, 0.5311], ["Si", 0.5008, 0.3345, 0.5312], ["Si", 0.6669, 0.667, 0.5308], ["Si", 0.8328, 0.0008, 0.5311], ["Si", 0.6667, 0.1674, 0.5311], ["Si", 0.8335, 0.5005, 0.5307], ["Si", 0.0006, 0.834, 0.5313], ["Si", 0.0005, 0.3337, 0.5316], ["C", 0.1667, 0.5, 0.5179], ["C", 0.3333, 0.8333, 0.5179], ["C", 0.1667, 1.0, 0.5179], ["C", 0.3333, 0.3333, 0.5179], ["C", 0.5, 0.6667, 0.5179], ["C", 0.5, 0.1667, 0.5179], ["C", 0.6667, 0.5, 0.5179], ["C", 0.8333, 0.8333, 0.5179], ["C", 0.6667, 1.0, 0.5179], ["C", 0.8333, 0.3333, 0.5179], ["C", 0.0, 0.6667, 0.5179], ["C", 0.0, 0.1667, 0.5179], ["Si", 0.1667, 0.5, 0.4775], ["Si", 0.3333, 0.8333, 0.4775], ["Si", 0.1667, 1.0, 0.4775], ["Si", 0.3333, 0.3333, 0.4775], ["Si", 0.5, 0.6667, 0.4775], ["Si", 0.5, 0.1667, 0.4775], ["Si", 0.6667, 0.5, 0.4775], ["Si", 0.8333, 0.8333, 0.4775], ["Si", 0.6667, 1.0, 0.4775], ["Si", 0.8333, 0.3333, 0.4775], ["Si", 0.0, 0.6667, 0.4775], ["Si", 0.0, 0.1667, 0.4775], ["C", 0.1667, 0.6667, 0.464], ["C", 0.3333, 0.0, 0.464], ["C", 0.1667, 0.1667, 0.464], ["C", 0.3333, 0.5, 0.464], ["C", 0.5, 0.8333, 0.464], ["C", 0.5, 0.3333, 0.464], ["C", 0.6667, 0.6667, 0.464], ["C", 0.8333, 0.0, 0.464], ["C", 0.6667, 0.1667, 0.464], ["C", 0.8333, 0.5, 0.464], ["C", 0.0, 0.8333, 0.464], ["C", 0.0, 0.3333, 0.464], ["Si", 0.1667, 0.6667, 0.4237], ["Si", 0.3333, 0.0, 0.4237], ["Si", 0.1667, 0.1667, 0.4237], ["Si", 0.3333, 0.5, 0.4237], ["Si", 0.5, 0.8333, 0.4237], ["Si", 0.5, 0.3333, 0.4237], ["Si", 0.6667, 0.6667, 0.4237], ["Si", 0.8333, 0.0, 0.4237], ["Si", 0.6667, 0.1667, 0.4237], ["Si", 0.8333, 0.5, 0.4237], ["Si", 0.0, 0.8333, 0.4237], ["Si", 0.0, 0.3333, 0.4237], ["C", 1.0, 0.5, 0.4104], ["C", 0.1667, 0.8333, 0.4104], ["C", 0.0, 0.0, 0.4104], ["C", 0.1667, 0.3333, 0.4104], ["C", 0.3333, 0.6667, 0.4104], ["C", 0.3333, 0.1667, 0.4104], ["C", 0.5, 0.5, 0.4104], ["C", 0.6667, 0.8333, 0.4104], ["C", 0.5, 1.0, 0.4104], ["C", 0.6667, 0.3333, 0.4104], ["C", 0.8333, 0.6667, 0.4104], ["C", 0.8333, 0.1667, 0.4104], ["Si", 1.0, 0.5, 0.37], ["Si", 0.1667, 0.8333, 0.37], ["Si", 0.0, 0.0, 0.37], ["Si", 0.1667, 0.3333, 0.37], ["Si", 0.3333, 0.6667, 0.37], ["Si", 0.3333, 0.1667, 0.37], ["Si", 0.5, 0.5, 0.37], ["Si", 0.6667, 0.8333, 0.37], ["Si", 0.5, 1.0, 0.37], ["Si", 0.6667, 0.3333, 0.37], ["Si", 0.8333, 0.6667, 0.37], ["Si", 0.8333, 0.1667, 0.37], ["C", 0.1667, 0.6667, 0.3565], ["C", 0.3333, 0.0, 0.3565], ["C", 0.1667, 0.1667, 0.3565], ["C", 0.3333, 0.5, 0.3565], ["C", 0.5, 0.8333, 0.3565], ["C", 0.5, 0.3333, 0.3565], ["C", 0.6667, 0.6667, 0.3565], ["C", 0.8333, 0.0, 0.3565], ["C", 0.6667, 0.1667, 0.3565], ["C", 0.8333, 0.5, 0.3565], ["C", 0.0, 0.8333, 0.3565], ["C", 0.0, 0.3333, 0.3565], ["H", 0.1667, 0.6667, 0.3337], ["H", 0.3333, 0.0, 0.3337], ["H", 0.1667, 0.1667, 0.3337], ["H", 0.3333, 0.5, 0.3337], ["H", 0.5, 0.8333, 0.3337], ["H", 0.5, 0.3333, 0.3337], ["H", 0.6667, 0.6667, 0.3337], ["H", 0.8333, 0.0, 0.3337], ["H", 0.6667, 0.1667, 0.3337], ["H", 0.8333, 0.5, 0.3337], ["H", 0.0, 0.8333, 0.3337], ["H", 0.0, 0.3333, 0.3337], ["Si", 0.9967, 0.5023, 0.9997], ["Si", 0.1623, 0.8345, 0.0003], ["Si", 0.9989, 0.0083, 0.9962], ["Si", 0.1635, 0.3348, 0.0003], ["Si", 0.3287, 0.6655, 0.0036], ["Si", 0.3319, 0.1694, 0.0006], ["Si", 0.4955, 0.5015, 0.0005], ["Si", 0.6647, 0.8351, 0.0006], ["Si", 0.4953, 0.9924, 0.9981], ["Si", 0.6638, 0.3371, 0.0001], ["Si", 0.8322, 0.6697, 0.0002], ["Si", 0.8327, 0.1694, 0.9994], ["C", 0.1628, 0.6677, 0.014], ["C", 0.3327, 0.0004, 0.012], ["C", 0.1661, 0.1696, 0.0132], ["C", 0.3295, 0.4989, 0.0142], ["C", 0.4975, 0.8329, 0.0148], ["C", 0.4982, 0.3362, 0.0141], ["C", 0.6643, 0.6673, 0.0129], ["C", 0.8307, 0.0018, 0.0129], ["C", 0.6619, 0.1655, 0.0111], ["C", 0.8309, 0.5013, 0.0136], ["C", 0.9978, 0.8392, 0.0126], ["C", 0.998, 0.3362, 0.0135], ["Si", 0.1654, 0.6667, 0.0542], ["Si", 0.3334, 1.0, 0.0533], ["Si", 0.1661, 0.1668, 0.0534], ["Si", 0.3325, 0.499, 0.0543], ["Si", 0.5001, 0.8341, 0.0544], ["Si", 0.4997, 0.3341, 0.054], ["Si", 0.6666, 0.6668, 0.0536], ["Si", 0.8334, 0.0003, 0.0532], ["Si", 0.6656, 0.1659, 0.0529], ["Si", 0.8331, 0.5002, 0.0537], ["Si", 0.9996, 0.8352, 0.0531], ["Si", 0.9996, 0.3337, 0.0537], ["C", 0.1667, 0.5, 0.0671], ["C", 0.3333, 0.8333, 0.0671], ["C", 0.1667, 1.0, 0.0671], ["C", 0.3333, 0.3333, 0.0671], ["C", 0.5, 0.6667, 0.0671], ["C", 0.5, 0.1667, 0.0671], ["C", 0.6667, 0.5, 0.0671], ["C", 0.8333, 0.8333, 0.0671], ["C", 0.6667, 1.0, 0.0671], ["C", 0.8333, 0.3333, 0.0671], ["C", 0.0, 0.6667, 0.0671], ["C", 0.0, 0.1667, 0.0671], ["Si", 0.1667, 0.5, 0.1075], ["Si", 0.3333, 0.8333, 0.1075], ["Si", 0.1667, 1.0, 0.1075], ["Si", 0.3333, 0.3333, 0.1075], ["Si", 0.5, 0.6667, 0.1075], ["Si", 0.5, 0.1667, 0.1075], ["Si", 0.6667, 0.5, 0.1075], ["Si", 0.8333, 0.8333, 0.1075], ["Si", 0.6667, 1.0, 0.1075], ["Si", 0.8333, 0.3333, 0.1075], ["Si", 0.0, 0.6667, 0.1075], ["Si", 0.0, 0.1667, 0.1075], ["C", 0.1667, 0.6667, 0.121], ["C", 0.3333, 0.0, 0.121], ["C", 0.1667, 0.1667, 0.121], ["C", 0.3333, 0.5, 0.121], ["C", 0.5, 0.8333, 0.121], ["C", 0.5, 0.3333, 0.121], ["C", 0.6667, 0.6667, 0.121], ["C", 0.8333, 0.0, 0.121], ["C", 0.6667, 0.1667, 0.121], ["C", 0.8333, 0.5, 0.121], ["C", 0.0, 0.8333, 0.121], ["C", 0.0, 0.3333, 0.121], ["Si", 0.1667, 0.6667, 0.1613], ["Si", 0.3333, 0.0, 0.1613], ["Si", 0.1667, 0.1667, 0.1613], ["Si", 0.3333, 0.5, 0.1613], ["Si", 0.5, 0.8333, 0.1613], ["Si", 0.5, 0.3333, 0.1613], ["Si", 0.6667, 0.6667, 0.1613], ["Si", 0.8333, 0.0, 0.1613], ["Si", 0.6667, 0.1667, 0.1613], ["Si", 0.8333, 0.5, 0.1613], ["Si", 0.0, 0.8333, 0.1613], ["Si", 0.0, 0.3333, 0.1613], ["C", 1.0, 0.5, 0.1746], ["C", 0.1667, 0.8333, 0.1746], ["C", 0.0, 0.0, 0.1746], ["C", 0.1667, 0.3333, 0.1746], ["C", 0.3333, 0.6667, 0.1746], ["C", 0.3333, 0.1667, 0.1746], ["C", 0.5, 0.5, 0.1746], ["C", 0.6667, 0.8333, 0.1746], ["C", 0.5, 1.0, 0.1746], ["C", 0.6667, 0.3333, 0.1746], ["C", 0.8333, 0.6667, 0.1746], ["C", 0.8333, 0.1667, 0.1746], ["Si", 1.0, 0.5, 0.215], ["Si", 0.1667, 0.8333, 0.215], ["Si", 0.0, 0.0, 0.215], ["Si", 0.1667, 0.3333, 0.215], ["Si", 0.3333, 0.6667, 0.215], ["Si", 0.3333, 0.1667, 0.215], ["Si", 0.5, 0.5, 0.215], ["Si", 0.6667, 0.8333, 0.215], ["Si", 0.5, 1.0, 0.215], ["Si", 0.6667, 0.3333, 0.215], ["Si", 0.8333, 0.6667, 0.215], ["Si", 0.8333, 0.1667, 0.215], ["C", 0.1667, 0.6667, 0.2285], ["C", 0.3333, 0.0, 0.2285], ["C", 0.1667, 0.1667, 0.2285], ["C", 0.3333, 0.5, 0.2285], ["C", 0.5, 0.8333, 0.2285], ["C", 0.5, 0.3333, 0.2285], ["C", 0.6667, 0.6667, 0.2285], ["C", 0.8333, 0.0, 0.2285], ["C", 0.6667, 0.1667, 0.2285], ["C", 0.8333, 0.5, 0.2285], ["C", 0.0, 0.8333, 0.2285], ["C", 0.0, 0.3333, 0.2285], ["H", 0.1667, 0.6667, 0.2513], ["H", 0.3333, 0.0, 0.2513], ["H", 0.1667, 0.1667, 0.2513], ["H", 0.3333, 0.5, 0.2513], ["H", 0.5, 0.8333, 0.2513], ["H", 0.5, 0.3333, 0.2513], ["H", 0.6667, 0.6667, 0.2513], ["H", 0.8333, 0.0, 0.2513], ["H", 0.6667, 0.1667, 0.2513], ["H", 0.8333, 0.5, 0.2513], ["H", 0.0, 0.8333, 0.2513], ["H", 0.0, 0.3333, 0.2513], ["O", 0.167, 0.9452, 0.7], ["O", 0.5125, 0.9833, 0.6181], ["O", 0.7287, 0.2217, 0.8476], ["Si", 0.7916, 0.3841, 0.8604], ["N", 0.4955, 0.6719, 0.7732], ["O", 0.8419, 0.6703, 0.965], ["O", 0.8991, 0.8773, 0.6643], ["O", 0.2907, 0.8187, 0.9075], ["Si", 0.1363, 0.4329, 0.783], ["O", 0.8658, 0.7833, 0.8461], ["Ti", 0.4936, 0.3354, 0.9472], ["O", 0.0868, 0.043, 0.8554], ["Si", 0.4875, 0.802, 0.9522], ["O", 0.9903, 0.2262, 0.9165], ["Si", 0.9962, 0.0419, 0.6523], ["O", 0.9957, 0.5205, 0.9648], ["Si", 0.8181, 0.1947, 0.7597], ["O", 0.2828, 0.6631, 0.8588], ["O", 0.3498, 0.1847, 0.9656], ["Ti", 0.6731, 0.6691, 0.6409], ["O", 0.6623, 0.8244, 0.6194], ["N", 0.927, 0.675, 0.7118], ["O", 0.1568, 0.5029, 0.9172], ["O", 0.6296, 0.5975, 0.715], ["O", 0.1783, 0.8352, 0.62], ["O", 0.339, 0.6649, 0.9682], ["Ti", 0.6649, 0.029, 0.8475], ["O", 0.3879, 0.4176, 0.6749], ["O", 0.6498, 0.5518, 0.8136], ["O", 0.2246, 0.0022, 0.812], ["O", 0.5104, 0.9255, 0.8711], ["O", 0.9385, 0.1442, 0.6646], ["Ti", 0.0918, 0.6478, 0.7093], ["Si", 0.2399, 0.9585, 0.7327], ["Si", 0.841, 0.3373, 0.7059], ["O", 0.3589, 0.1941, 0.8582], ["O", 0.455, 0.7031, 0.9236], ["O", 0.0186, 0.7491, 0.9105], ["Si", 0.1759, 0.876, 0.8996], ["O", 0.5234, 0.5233, 0.6203], ["Ti", 0.0136, 0.811, 0.6821], ["O", 0.9822, 0.747, 0.7965], ["O", 0.8237, 0.1772, 0.6197], ["O", 0.4952, 0.2569, 0.9127], ["Ti", 0.4721, 0.5811, 0.6959], ["Ti", 0.3533, 0.6974, 0.7519], ["O", 0.2416, 0.798, 0.7298], ["Si", 0.7478, 0.5538, 0.7046], ["O", 0.4089, 0.0957, 0.7305], ["Ti", 0.6036, 0.8797, 0.7806], ["O", 0.826, 0.664, 0.619], ["N", 0.7122, 0.3834, 0.7132], ["Si", 0.8096, 0.1676, 0.6538], ["Si", 0.9949, 0.1837, 0.9501], ["O", 0.1773, 0.4596, 0.8169], ["N", 0.6975, 0.3628, 0.6207], ["Si", 0.0826, 0.9265, 0.7896], ["Ti", 0.5099, 0.4202, 0.8396], ["Si", 0.9329, 0.9549, 0.8384], ["Ti", 0.8485, 0.6406, 0.8227], ["O", 0.4845, 0.9487, 0.963], ["Ti", 0.5296, 0.8767, 0.6468], ["O", 0.4723, 0.8921, 0.7597], ["Ti", 0.5668, 0.2586, 0.743], ["Ti", 0.3278, 0.2155, 0.8972], ["N", 0.1375, 0.9673, 0.757], ["O", 0.2088, 0.0359, 0.91], ["O", 0.7395, 0.5692, 0.6684], ["O", 0.9704, 0.3124, 0.7747], ["O", 0.8555, 0.1888, 0.9648], ["O", 0.3525, 0.6211, 0.7152], ["O", 0.5804, 0.9403, 0.8153], ["O", 0.1487, 0.82, 0.9653], ["O", 0.477, 0.4918, 0.9651], ["Si", 0.2292, 0.0321, 0.8455], ["O", 0.3619, 0.8347, 0.6634], ["O", 0.69, 0.2336, 0.7668], ["O", 0.396, 0.4947, 0.8529], ["O", 0.1634, 0.1274, 0.6622], ["O", 0.1202, 0.3771, 0.8691], ["O", 0.1749, 0.5881, 0.769], ["O", 0.5138, 0.3845, 0.7548], ["O", 0.3082, 0.6793, 0.6213], ["O", 0.8234, 0.0077, 0.849], ["O", 0.4004, 0.3368, 0.809], ["O", 0.834, 0.3179, 0.6696], ["O", 0.8978, 0.5123, 0.8383], ["O", 0.9708, 0.9778, 0.8043], ["Si", 0.2462, 0.5013, 0.8488], ["Ti", 0.9953, 0.6768, 0.947], ["N", 0.229, 0.8941, 0.864], ["O", 0.3356, 0.3739, 0.9176], ["O", 0.0081, 0.4552, 0.7126], ["O", 0.5629, 0.718, 0.6666], ["O", 0.6511, 0.3494, 0.9652], ["Ti", 0.3106, 0.5152, 0.9354], ["Si", 0.3378, 0.8204, 0.8735], ["Si", 0.2196, 0.7436, 0.6427], ["O", 0.8179, 0.1992, 0.724], ["O", 0.152, 0.3413, 0.9643], ["O", 0.9984, 0.5199, 0.6188], ["O", 0.6382, 0.8242, 0.9658], ["N", 0.0832, 0.6801, 0.6678], ["N", 0.0042, 0.0427, 0.9614], ["Si", 0.0304, 0.371, 0.8975], ["O", 0.1905, 0.3373, 0.6208], ["O", 0.3544, 0.1997, 0.6194], ["O", 0.6541, 0.4128, 0.8632], ["O", 0.9924, 0.0196, 0.6182], ["Ti", 0.4416, 0.4654, 0.7793], ["Ti", 0.838, 0.4865, 0.6418], ["Ti", 0.2967, 0.2906, 0.645], ["O", 0.2529, 0.394, 0.7685], ["O", 0.7759, 0.0318, 0.7675], ["O", 0.6616, 0.0337, 0.6657], ["O", 0.8926, 0.3909, 0.8887]]}, "structure_after_r2scan": {"lattice_angstrom": [[9.228, 5.328, 0.0], [-9.228, 5.328, 0.0], [0.0, 0.0, 46.845]], "sites_fractional": [["Si", 0.0001, 0.5014, 0.5841], ["Si", 0.1704, 0.8348, 0.5853], ["Si", 0.0006, 0.0026, 0.5841], ["Si", 0.171, 0.3327, 0.5861], ["Si", 0.3283, 0.6666, 0.5856], ["Si", 0.3392, 0.1709, 0.5848], ["Si", 0.5058, 0.5033, 0.5848], ["Si", 0.667, 0.8321, 0.584], ["Si", 0.5038, 0.9984, 0.5845], ["Si", 0.6703, 0.3355, 0.5851], ["Si", 0.8361, 0.666, 0.5838], ["Si", 0.8326, 0.1681, 0.5849], ["C", 0.1665, 0.6677, 0.571], ["C", 0.3368, 0.0019, 0.5724], ["C", 0.1694, 0.1673, 0.5716], ["C", 0.3356, 0.5022, 0.5731], ["C", 0.4988, 0.8295, 0.5714], ["C", 0.5037, 0.3367, 0.5714], ["C", 0.6702, 0.6683, 0.5709], ["C", 0.8326, 0.0011, 0.5716], ["C", 0.6673, 0.1672, 0.5715], ["C", 0.8352, 0.501, 0.5703], ["C", 0.0031, 0.8356, 0.5723], ["C", 0.0032, 0.3336, 0.5727], ["Si", 0.1666, 0.6669, 0.5311], ["Si", 0.3339, 0.0004, 0.5316], ["Si", 0.1672, 0.167, 0.5313], ["Si", 0.3337, 0.5005, 0.5318], ["Si", 0.4994, 0.8321, 0.5312], ["Si", 0.5009, 0.3341, 0.5313], ["Si", 0.6671, 0.6666, 0.5309], ["Si", 0.8328, 0.0002, 0.5312], ["Si", 0.6666, 0.1668, 0.5313], ["Si", 0.8334, 0.5, 0.5308], ["Si", 0.0008, 0.8335, 0.5315], ["Si", 0.0007, 0.3332, 0.5317], ["C", 0.1667, 0.5, 0.5179], ["C", 0.3333, 0.8333, 0.5179], ["C", 0.1667, 1.0, 0.5179], ["C", 0.3333, 0.3333, 0.5179], ["C", 0.5, 0.6667, 0.5179], ["C", 0.5, 0.1667, 0.5179], ["C", 0.6667, 0.5, 0.5179], ["C", 0.8333, 0.8333, 0.5179], ["C", 0.6667, 1.0, 0.5179], ["C", 0.8333, 0.3333, 0.5179], ["C", 0.0, 0.6667, 0.5179], ["C", 0.0, 0.1667, 0.5179], ["Si", 0.1667, 0.5, 0.4775], ["Si", 0.3333, 0.8333, 0.4775], ["Si", 0.1667, 1.0, 0.4775], ["Si", 0.3333, 0.3333, 0.4775], ["Si", 0.5, 0.6667, 0.4775], ["Si", 0.5, 0.1667, 0.4775], ["Si", 0.6667, 0.5, 0.4775], ["Si", 0.8333, 0.8333, 0.4775], ["Si", 0.6667, 1.0, 0.4775], ["Si", 0.8333, 0.3333, 0.4775], ["Si", 0.0, 0.6667, 0.4775], ["Si", 0.0, 0.1667, 0.4775], ["C", 0.1667, 0.6667, 0.464], ["C", 0.3333, 0.0, 0.464], ["C", 0.1667, 0.1667, 0.464], ["C", 0.3333, 0.5, 0.464], ["C", 0.5, 0.8333, 0.464], ["C", 0.5, 0.3333, 0.464], ["C", 0.6667, 0.6667, 0.464], ["C", 0.8333, 0.0, 0.464], ["C", 0.6667, 0.1667, 0.464], ["C", 0.8333, 0.5, 0.464], ["C", 0.0, 0.8333, 0.464], ["C", 0.0, 0.3333, 0.464], ["Si", 0.1667, 0.6667, 0.4237], ["Si", 0.3333, 0.0, 0.4237], ["Si", 0.1667, 0.1667, 0.4237], ["Si", 0.3333, 0.5, 0.4237], ["Si", 0.5, 0.8333, 0.4237], ["Si", 0.5, 0.3333, 0.4237], ["Si", 0.6667, 0.6667, 0.4237], ["Si", 0.8333, 0.0, 0.4237], ["Si", 0.6667, 0.1667, 0.4237], ["Si", 0.8333, 0.5, 0.4237], ["Si", 0.0, 0.8333, 0.4237], ["Si", 0.0, 0.3333, 0.4237], ["C", 1.0, 0.5, 0.4104], ["C", 0.1667, 0.8333, 0.4104], ["C", 0.0, 0.0, 0.4104], ["C", 0.1667, 0.3333, 0.4104], ["C", 0.3333, 0.6667, 0.4104], ["C", 0.3333, 0.1667, 0.4104], ["C", 0.5, 0.5, 0.4104], ["C", 0.6667, 0.8333, 0.4104], ["C", 0.5, 1.0, 0.4104], ["C", 0.6667, 0.3333, 0.4104], ["C", 0.8333, 0.6667, 0.4104], ["C", 0.8333, 0.1667, 0.4104], ["Si", 1.0, 0.5, 0.37], ["Si", 0.1667, 0.8333, 0.37], ["Si", 0.0, 0.0, 0.37], ["Si", 0.1667, 0.3333, 0.37], ["Si", 0.3333, 0.6667, 0.37], ["Si", 0.3333, 0.1667, 0.37], ["Si", 0.5, 0.5, 0.37], ["Si", 0.6667, 0.8333, 0.37], ["Si", 0.5, 1.0, 0.37], ["Si", 0.6667, 0.3333, 0.37], ["Si", 0.8333, 0.6667, 0.37], ["Si", 0.8333, 0.1667, 0.37], ["C", 0.1667, 0.6667, 0.3565], ["C", 0.3333, 0.0, 0.3565], ["C", 0.1667, 0.1667, 0.3565], ["C", 0.3333, 0.5, 0.3565], ["C", 0.5, 0.8333, 0.3565], ["C", 0.5, 0.3333, 0.3565], ["C", 0.6667, 0.6667, 0.3565], ["C", 0.8333, 0.0, 0.3565], ["C", 0.6667, 0.1667, 0.3565], ["C", 0.8333, 0.5, 0.3565], ["C", 0.0, 0.8333, 0.3565], ["C", 0.0, 0.3333, 0.3565], ["H", 0.1667, 0.6667, 0.3337], ["H", 0.3333, 0.0, 0.3337], ["H", 0.1667, 0.1667, 0.3337], ["H", 0.3333, 0.5, 0.3337], ["H", 0.5, 0.8333, 0.3337], ["H", 0.5, 0.3333, 0.3337], ["H", 0.6667, 0.6667, 0.3337], ["H", 0.8333, 0.0, 0.3337], ["H", 0.6667, 0.1667, 0.3337], ["H", 0.8333, 0.5, 0.3337], ["H", 0.0, 0.8333, 0.3337], ["H", 0.0, 0.3333, 0.3337], ["Si", 0.9969, 0.4993, 0.0], ["Si", 0.1622, 0.8314, 0.0005], ["Si", 0.999, 0.0043, 0.997], ["Si", 0.1634, 0.3312, 0.0005], ["Si", 0.3286, 0.6623, 0.0034], ["Si", 0.3321, 0.1659, 0.0008], ["Si", 0.4951, 0.4979, 0.0006], ["Si", 0.6646, 0.832, 0.0008], ["Si", 0.4951, 0.9884, 0.9978], ["Si", 0.6641, 0.3344, 0.0001], ["Si", 0.8324, 0.6667, 0.0002], ["Si", 0.8331, 0.1663, 0.9994], ["C", 0.1634, 0.6653, 0.0141], ["C", 0.3328, 0.9973, 0.012], ["C", 0.1667, 0.1667, 0.0134], ["C", 0.3293, 0.4962, 0.0142], ["C", 0.4972, 0.8298, 0.0147], ["C", 0.4982, 0.3332, 0.0142], ["C", 0.6644, 0.6645, 0.0128], ["C", 0.8304, 0.9988, 0.0131], ["C", 0.6621, 0.1627, 0.0108], ["C", 0.831, 0.4988, 0.0137], ["C", 0.9979, 0.8356, 0.0129], ["C", 0.9981, 0.3334, 0.0135], ["Si", 0.1655, 0.6663, 0.0541], ["Si", 0.3334, 0.9993, 0.0532], ["Si", 0.1664, 0.1665, 0.0535], ["Si", 0.3324, 0.4984, 0.0543], ["Si", 0.4999, 0.8336, 0.0543], ["Si", 0.4997, 0.3336, 0.054], ["Si", 0.6666, 0.6662, 0.0536], ["Si", 0.8331, 0.9997, 0.0532], ["Si", 0.6654, 0.1652, 0.0528], ["Si", 0.833, 0.4997, 0.0537], ["Si", 0.9995, 0.8345, 0.0532], ["Si", 0.9997, 0.3334, 0.0537], ["C", 0.1667, 0.5, 0.0671], ["C", 0.3333, 0.8333, 0.0671], ["C", 0.1667, 1.0, 0.0671], ["C", 0.3333, 0.3333, 0.0671], ["C", 0.5, 0.6667, 0.0671], ["C", 0.5, 0.1667, 0.0671], ["C", 0.6667, 0.5, 0.0671], ["C", 0.8333, 0.8333, 0.0671], ["C", 0.6667, 1.0, 0.0671], ["C", 0.8333, 0.3333, 0.0671], ["C", 0.0, 0.6667, 0.0671], ["C", 0.0, 0.1667, 0.0671], ["Si", 0.1667, 0.5, 0.1075], ["Si", 0.3333, 0.8333, 0.1075], ["Si", 0.1667, 1.0, 0.1075], ["Si", 0.3333, 0.3333, 0.1075], ["Si", 0.5, 0.6667, 0.1075], ["Si", 0.5, 0.1667, 0.1075], ["Si", 0.6667, 0.5, 0.1075], ["Si", 0.8333, 0.8333, 0.1075], ["Si", 0.6667, 1.0, 0.1075], ["Si", 0.8333, 0.3333, 0.1075], ["Si", 0.0, 0.6667, 0.1075], ["Si", 0.0, 0.1667, 0.1075], ["C", 0.1667, 0.6667, 0.121], ["C", 0.3333, 0.0, 0.121], ["C", 0.1667, 0.1667, 0.121], ["C", 0.3333, 0.5, 0.121], ["C", 0.5, 0.8333, 0.121], ["C", 0.5, 0.3333, 0.121], ["C", 0.6667, 0.6667, 0.121], ["C", 0.8333, 0.0, 0.121], ["C", 0.6667, 0.1667, 0.121], ["C", 0.8333, 0.5, 0.121], ["C", 0.0, 0.8333, 0.121], ["C", 0.0, 0.3333, 0.121], ["Si", 0.1667, 0.6667, 0.1613], ["Si", 0.3333, 0.0, 0.1613], ["Si", 0.1667, 0.1667, 0.1613], ["Si", 0.3333, 0.5, 0.1613], ["Si", 0.5, 0.8333, 0.1613], ["Si", 0.5, 0.3333, 0.1613], ["Si", 0.6667, 0.6667, 0.1613], ["Si", 0.8333, 0.0, 0.1613], ["Si", 0.6667, 0.1667, 0.1613], ["Si", 0.8333, 0.5, 0.1613], ["Si", 0.0, 0.8333, 0.1613], ["Si", 0.0, 0.3333, 0.1613], ["C", 1.0, 0.5, 0.1746], ["C", 0.1667, 0.8333, 0.1746], ["C", 0.0, 0.0, 0.1746], ["C", 0.1667, 0.3333, 0.1746], ["C", 0.3333, 0.6667, 0.1746], ["C", 0.3333, 0.1667, 0.1746], ["C", 0.5, 0.5, 0.1746], ["C", 0.6667, 0.8333, 0.1746], ["C", 0.5, 1.0, 0.1746], ["C", 0.6667, 0.3333, 0.1746], ["C", 0.8333, 0.6667, 0.1746], ["C", 0.8333, 0.1667, 0.1746], ["Si", 1.0, 0.5, 0.215], ["Si", 0.1667, 0.8333, 0.215], ["Si", 0.0, 0.0, 0.215], ["Si", 0.1667, 0.3333, 0.215], ["Si", 0.3333, 0.6667, 0.215], ["Si", 0.3333, 0.1667, 0.215], ["Si", 0.5, 0.5, 0.215], ["Si", 0.6667, 0.8333, 0.215], ["Si", 0.5, 1.0, 0.215], ["Si", 0.6667, 0.3333, 0.215], ["Si", 0.8333, 0.6667, 0.215], ["Si", 0.8333, 0.1667, 0.215], ["C", 0.1667, 0.6667, 0.2285], ["C", 0.3333, 0.0, 0.2285], ["C", 0.1667, 0.1667, 0.2285], ["C", 0.3333, 0.5, 0.2285], ["C", 0.5, 0.8333, 0.2285], ["C", 0.5, 0.3333, 0.2285], ["C", 0.6667, 0.6667, 0.2285], ["C", 0.8333, 0.0, 0.2285], ["C", 0.6667, 0.1667, 0.2285], ["C", 0.8333, 0.5, 0.2285], ["C", 0.0, 0.8333, 0.2285], ["C", 0.0, 0.3333, 0.2285], ["H", 0.1667, 0.6667, 0.2513], ["H", 0.3333, 0.0, 0.2513], ["H", 0.1667, 0.1667, 0.2513], ["H", 0.3333, 0.5, 0.2513], ["H", 0.5, 0.8333, 0.2513], ["H", 0.5, 0.3333, 0.2513], ["H", 0.6667, 0.6667, 0.2513], ["H", 0.8333, 0.0, 0.2513], ["H", 0.6667, 0.1667, 0.2513], ["H", 0.8333, 0.5, 0.2513], ["H", 0.0, 0.8333, 0.2513], ["H", 0.0, 0.3333, 0.2513], ["O", 0.166, 0.9228, 0.7011], ["O", 0.5135, 0.9782, 0.6187], ["O", 0.7337, 0.191, 0.8483], ["Si", 0.7975, 0.3568, 0.8593], ["N", 0.5044, 0.6475, 0.7737], ["O", 0.8431, 0.667, 0.9651], ["O", 0.8987, 0.8637, 0.6642], ["O", 0.3006, 0.7943, 0.9083], ["Si", 0.1452, 0.4047, 0.7832], ["O", 0.8661, 0.7474, 0.8465], ["Ti", 0.493, 0.3282, 0.9472], ["O", 0.0917, 0.0054, 0.8573], ["Si", 0.4871, 0.7936, 0.9521], ["O", 0.9906, 0.2095, 0.9168], ["Si", 0.9972, 0.0286, 0.6524], ["O", 0.9974, 0.517, 0.9651], ["Si", 0.8277, 0.1694, 0.7583], ["O", 0.2915, 0.6339, 0.8592], ["O", 0.3514, 0.1787, 0.9657], ["Ti", 0.6747, 0.6616, 0.6414], ["O", 0.6609, 0.8173, 0.6198], ["N", 0.929, 0.6564, 0.7119], ["O", 0.1608, 0.4866, 0.9167], ["O", 0.6297, 0.5748, 0.7159], ["O", 0.1805, 0.8302, 0.6204], ["O", 0.3387, 0.6582, 0.968], ["Ti", 0.6749, 0.9989, 0.8485], ["O", 0.3932, 0.4037, 0.6745], ["O", 0.6441, 0.5213, 0.8124], ["O", 0.2265, 0.9697, 0.8127], ["O", 0.5211, 0.8931, 0.8719], ["O", 0.9421, 0.1334, 0.6645], ["Ti", 0.0969, 0.6336, 0.7089], ["Si", 0.2424, 0.9357, 0.7337], ["Si", 0.8476, 0.3224, 0.7057], ["O", 0.3644, 0.1668, 0.8582], ["O", 0.4605, 0.6884, 0.9245], ["O", 0.0286, 0.7325, 0.91], ["Si", 0.189, 0.8545, 0.8999], ["O", 0.5258, 0.5197, 0.6204], ["Ti", 0.0116, 0.7954, 0.6825], ["O", 0.9793, 0.7192, 0.7963], ["O", 0.8259, 0.1701, 0.6197], ["O", 0.5001, 0.2474, 0.9128], ["Ti", 0.4764, 0.5651, 0.6961], ["Ti", 0.3574, 0.668, 0.7534], ["O", 0.2426, 0.7756, 0.731], ["Si", 0.7487, 0.5335, 0.7048], ["O", 0.4125, 0.0703, 0.7311], ["Ti", 0.6134, 0.8555, 0.7802], ["O", 0.8277, 0.658, 0.6193], ["N", 0.7153, 0.3631, 0.7131], ["Si", 0.8137, 0.1576, 0.6537], ["Si", 0.996, 0.1741, 0.9506], ["O", 0.1854, 0.4275, 0.8172], ["N", 0.6944, 0.3544, 0.6211], ["Si", 0.084, 0.8997, 0.7906], ["Ti", 0.5097, 0.386, 0.8393], ["Si", 0.9374, 0.9212, 0.8404], ["Ti", 0.8453, 0.6075, 0.8218], ["O", 0.4831, 0.9409, 0.9628], ["Ti", 0.5312, 0.8689, 0.6469], ["O", 0.474, 0.8629, 0.7612], ["Ti", 0.5753, 0.2319, 0.7428], ["Ti", 0.3321, 0.1975, 0.8971], ["N", 0.1397, 0.9445, 0.7581], ["O", 0.2258, 0.0161, 0.9103], ["O", 0.7409, 0.5573, 0.6687], ["O", 0.9803, 0.2826, 0.7741], ["O", 0.8577, 0.1822, 0.9648], ["O", 0.3548, 0.6, 0.7156], ["O", 0.5978, 0.9139, 0.8156], ["O", 0.1481, 0.8147, 0.9655], ["O", 0.474, 0.4838, 0.9651], ["Si", 0.2365, 0.0022, 0.8462], ["O", 0.3628, 0.8246, 0.6638], ["O", 0.6993, 0.2067, 0.7665], ["O", 0.3974, 0.4587, 0.854], ["O", 0.1644, 0.1117, 0.6624], ["O", 0.1222, 0.35, 0.8693], ["O", 0.1805, 0.562, 0.7708], ["O", 0.5282, 0.3588, 0.7559], ["O", 0.3092, 0.6733, 0.6213], ["O", 0.8321, 0.9769, 0.8523], ["O", 0.3993, 0.304, 0.8087], ["O", 0.8401, 0.3077, 0.6694], ["O", 0.8994, 0.4794, 0.836], ["O", 0.975, 0.9514, 0.8064], ["Si", 0.2508, 0.4708, 0.8493], ["Ti", 0.9959, 0.671, 0.9474], ["N", 0.243, 0.8682, 0.8645], ["O", 0.3359, 0.3548, 0.9182], ["O", 0.0136, 0.442, 0.7127], ["O", 0.5666, 0.7071, 0.6675], ["O", 0.6525, 0.3481, 0.9653], ["Ti", 0.3153, 0.5013, 0.9358], ["Si", 0.3474, 0.791, 0.8743], ["Si", 0.2209, 0.7365, 0.6427], ["O", 0.827, 0.1821, 0.7228], ["O", 0.1532, 0.3338, 0.9643], ["O", 0.9972, 0.5127, 0.6188], ["O", 0.6383, 0.8197, 0.966], ["N", 0.0835, 0.6677, 0.6676], ["N", 0.0057, 0.0342, 0.9621], ["Si", 0.0354, 0.3535, 0.8976], ["O", 0.1902, 0.3296, 0.6212], ["O", 0.3555, 0.1927, 0.6194], ["O", 0.6603, 0.3861, 0.8619], ["O", 0.9924, 0.0097, 0.6184], ["Ti", 0.4552, 0.44, 0.78], ["Ti", 0.8364, 0.4758, 0.6415], ["Ti", 0.2938, 0.278, 0.645], ["O", 0.2669, 0.3755, 0.7679], ["O", 0.7829, 0.0043, 0.7649], ["O", 0.666, 0.0236, 0.6659], ["O", 0.8983, 0.3728, 0.8878]]}, "definitions": "The barrier for holes is the channel's valence edge less the insulator's, and that for electrons is the insulator's conduction edge less the channel's. By our own rule, the glass's valence edge passes over one filled level for every 20 anions, which in oxides usually puts it 0.2 to 0.7 eV under the highest, and with nitrogen can put it further. Its conduction edge passes over up to as many empty levels that are spread over fewer than ten atoms.", "run_times": ["r²SCAN and HSE06 on the channel's crystal (8 atoms): 8 s on 16 vCPUs (Intel Xeon).", "melt, quench and vibrations of the glass with PET-MAD, 6 runs (110 atoms): 1,489 to 2,947 s each on 4 vCPUs (AMD EPYC).", "r²SCAN relaxation of the glass in the DFT code, 6 runs (110 atoms): 223 to 643 s each on 16 vCPUs (Intel Xeon).", "levels of the glass in the DFT code, once with HSE06 and twice with dielectric-dependent PBE0, 6 runs (110 atoms): 568 to 1,059 s each on 16 vCPUs (Intel Xeon).", "melt and quench of the insulator on the channel with PET-MAD, 10 runs (284 atoms): 925 to 2,142 s each on 16 vCPUs (AMD EPYC, Intel Xeon).", "r²SCAN relaxation of the stack in the DFT code, 10 runs (380 atoms): 222 to 560 s each on 16 vCPUs (Intel Xeon)."]}